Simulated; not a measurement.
{"formula": "GdCoRu", "space_group": "Imma", "property": "relaxed structure and formation energy", "method": {"name": "r²SCAN", "program": "dft", "known_error": "On magnetic metals in our tests, it missed measured formation enthalpies by 0.08 eV per atom and volumes by 2% on average. Its competing phases and elements may have used any of our builds. Put on one zero, their energies agreed within 0.13 meV per atom in nine of ten, but about one magnetic run in fifty ended in another state."}, "notes": ["A learned potential took the relaxation's first steps, and DFT finished it. No distortion of lower symmetry was looked for, except any that an order of spins or orbitals brings, so the crystal may be unstable against one.", "The hull is built from a list of measured and predicted phases of these elements, in the same method. Most of those were relaxed by a learned potential and then loosely by DFT, which in a few left the potential's cell as it was.", "In our tests the cohesive energies of 22 transition metals missed by 0.4 eV per atom on average, and a compound carries its elements' errors in proportion.", "The states at the Fermi level are averaged over about 0.1 eV.", "Our list of phases has no other structure of this formula, so none was compared.", "r²SCAN puts the magnetic metals Cr, Fe and Co too low in energy beside many of their compounds, so one that has been made can seem unstable, most of all where that element is among its competing phases. In our tests, the formation energies of CoSb, Co₂P, Zr₂Co, HfCo₂, FeGe, FeSi and Cr₃Si lay about 0.1 to 0.2 eV per atom above measured ones, but those of Pt's alloys with Cr or Fe (CrPt₃, FePt, FePt₃ and Fe₃Pt) lay about as far below.", "The calculation leaves out spin–orbit coupling, which is strong on Ru, and can change or remove the moments, and with them the order and any gap.", "r²SCAN can give a metal moments that are too large, or that the real one lacks, and can choose the wrong order."], "structure": {"cell": {"a": 5.443, "b": 5.278, "c": 7.081}, "sites": [["Gd", "4e", 0, 0.25, 0.6249], ["Co", "4a", 0, 0, 0], ["Ru", "4c", 0.25, 0.25, 0.25]], "relaxed_in": "r²SCAN", "before_relaxation": {"source": "a calculated one, made by putting other elements into a structure from the Materials Project or the Crystallography Open Database and relaxing it with the learned potential PET-OMat", "space_group": "Imma", "cell": {"a": 5.165, "b": 5.227, "c": 7.465}, "sites": [["Gd", "4e", 0, 0.25, 0.6239], ["Co", "4a", 0, 0, 0], ["Ru", "4c", 0.25, 0.25, 0.25]]}}, "values": {"formation_energy_eV_per_atom": -0.205, "energy_above_hull_meV_per_atom": 0, "cohesive_energy_eV_per_atom": 5.22, "band_gap_eV": 0.0, "states_at_fermi_level_per_eV_per_atom": 0.92, "unenhanced_sommerfeld_coefficient_mJ_per_K2_per_mol_of_atoms": 2.17, "density_g_per_cm3": 10.36, "volume_Å3_per_atom": 16.96, "magnetic_order": "ferrimagnetic", "kind_of_order_is_decided_in_this_method": true, "net_moment_μB_per_formula_unit": 5.12, "dimensions_of_bonding": 3, "is_polar": false, "nearest_neighbours_Å": {"Co–Ru": 2.59, "Gd–Co": 2.97}, "neighbours": {"Gd": "6 Co (2 at 2.97 and 4 at 3.15 Å), 6 Ru (2 at 2.98 and 4 at 3.10 Å) and 4 Gd (2 at 3.18 and 2 at 3.25 Å)", "Co": "4 Ru at 2.59 Å, 2 Co at 2.64 Å and 6 Gd (2 at 2.97 and 4 at 3.15 Å) [icosahedron]", "Ru": "4 Co at 2.59 Å, 2 Ru at 2.72 Å and 6 Gd (2 at 2.98 and 4 at 3.10 Å) [icosahedron]"}, "lowest_mixture_of_other_formulas": [{"formula": "GdRu2", "space_group": "P6_3/mmc", "share_of_atoms": 0.396, "formation_energy_eV_per_atom": -0.254, "structure_is_by_analogy": true}, {"formula": "Gd2Co17", "space_group": "R-3m", "share_of_atoms": 0.372, "formation_energy_eV_per_atom": -0.062}, {"formula": "Gd7Ru3", "space_group": "Pnma", "share_of_atoms": 0.232, "formation_energy_eV_per_atom": -0.27, "structure_is_by_analogy": true}], "energy_above_that_mixture_meV_per_atom": -19}, "notes_on_the_results": {"notes": ["The formation energy is relative to ferromagnetic hcp Gd, ferromagnetic fcc Co (lower in r²SCAN than its usual form) and hcp Ru."]}, "run_times": {"relaxation_and_ground_state": ["The learned potential PET-OMat, first guess at the structure, which DFT may not use (6 atoms): 8 s on 4 vCPUs (AMD EPYC).", "r²SCAN single point, 19 runs (spin-polarised): from 9 s (6 atoms, 5×5×5 k-mesh) to 86 s (12 atoms, 150 k-points, light settings) on 4 vCPUs, summing to 8.1 min.", "r²SCAN single point, 9 runs (spin-polarised): from 12 s (6 atoms, 10×10×10 k-mesh) to 74 s (12 atoms, 192 k-points, light settings) on 16 vCPUs, summing to 3.8 min.", "r²SCAN relaxation, 4 runs (6 atoms, spin-polarised): from 37 s (384 k-points, 4 steps) to 3.0 min (384 k-points, 7 steps) on 4 vCPUs (Intel Xeon), summing to 6.4 min.", "r²SCAN relaxation, 4 runs (6 atoms, spin-polarised): from 14 s (7×7×7 k-mesh, 4 steps) to 35 s (384 k-points, 15 steps) on 16 vCPUs, summing to 84 s.", "r²SCAN single point with band energies (6 atoms, 10×10×10 k-mesh, bands at 371 k-points, spin-polarised): 29 s on 16 vCPUs (Intel Xeon).", "Together these used 2.5 vCPU-hours."]}}